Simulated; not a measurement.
{"formula": "NaTc2Br8", "space_group": "P-1", "property": "refractive index and optical absorption", "method": {"name": "r²SCAN+rVV10 by independent particles, moved to HSE06's gap, without excitons, local fields, phonons or spin–orbit coupling", "program": "dft", "known_error": "We have no test on magnets, and in our tests on 54 other crystals with direct gaps over 1.2 eV, it missed the refractive index measured below the gap by 3% on average."}, "notes": ["In a magnet one shift for all transitions is crude, and those within an ion's own shell, which colour many such crystals, are missing.", "The onsets share the error of HSE06's gap. In our one test on a magnet of a 4d or 5d metal HSE06's gap was about 2 eV wider than the measured one, and in 44 magnetic insulators of 3d metals it missed by 0.7 eV on average.", "The remaining notes are on the crystal's structure and ground state.", "Without a U, the gap in r²SCAN+rVV10 of a compound with moments on an open d shell can be several times too narrow.", "r²SCAN+rVV10 can choose the wrong magnetic order, or give one to a crystal that really has none."], "caution": "Some of these results are doubtful; see the notes after them.", "values": {"refractive_index_at_long_wavelengths": 2.54, "electronic_permittivity": 6.45, "refractive_index_at_589_nm": 2.59, "refractive_index_at_589_nm_by_polarisation": {"at 24° from a": 2.25, "at 33° from b": 2.67, "at 33° from c": 2.8}, "birefringence_at_long_wavelengths": 0.62, "birefringence_at_589_nm": 0.545, "abbe_number": null, "onset_of_direct_absorption_at_1_per_μm_eV": 1.17, "onset_above_band_gap_eV": 0.01, "onset_of_direct_absorption_at_10_per_μm_eV": 1.2, "direct_absorption_at_589_nm_per_μm": 2.5, "efficiency_of_an_ideal_solar_cell_0.5_μm_thick_by_direct_absorption_percent": 29.4}, "structure": {"cell": {"a": 6.373, "b": 7.176, "c": 7.675, "alpha": 102.1, "beta": 91.91, "gamma": 114.96}, "sites": [["Na", "1a", 0, 0, 0], ["Tc", "2i", 0.2322, 0.4948, 0.6213], ["Br", "2i", 0.1951, 0.7417, 0.4364], ["Br", "2i", 0.2248, 0.7241, 0.9033], ["Br", "2i", 0.2954, 0.2557, 0.7874], ["Br", "2i", 0.314, 0.2819, 0.3361]], "relaxed_in": "r²SCAN+rVV10", "starting_structure": "a calculated one from the Alexandria database"}, "ground_state": {"method": "r²SCAN+rVV10", "program": "dft", "energy_above_hull_meV_per_atom": 41, "magnetic_order": "antiferromagnetic"}, "notes_on_the_results": {"notes": ["Every transition is moved up by 0.50 eV, which makes the least direct gap 1.17 eV, as in HSE06. That is also its band gap.", "The transition across r²SCAN+rVV10's least direct gap is weak: its Kane energy 2|p|²/m is 0.07 eV, as a mean over polarisations. The first transition at that point whose mean Kane energy is 1 eV or more lies 2.79 eV higher. But absorption is strong just above that gap, so the transition across the least direct gap doesn't describe the edge.", "Some polarisation reaches 1 per μm at 1.17 eV, and at 2.10 eV all of them do, a spread of 0.93 eV. The first polarisation lies at 27° from a and the last at 31° from b, 31° apart. In between, the strongest absorption falls back to 0.20 per μm, at 1.94 eV.", "Up to 8 eV, the mean ε₂, smoothed by 0.1 eV, has peaks of 6.8 at 1.3 eV, 4.7 at 3.9 eV, 4.4 at 5.3 eV and 4.2 at 6.0 eV.", "Light of 589 nm lies above the direct gap, so the index there is the real part of a complex one, which we haven't tested and which can change fast with the wavelength. The mean index rises by 0.3403 from 656 to 486 nm, for an Abbe number of 4.7, which doesn't count, since the crystal absorbs at or near those wavelengths.", "Sunlight (AM1.5G) offers 41.6 mA/cm² above the band gap of 1.17 eV, of which a film 500 nm thick on a mirror, with no reflection at its front, absorbs 36.6. With only the radiative loss of a perfect absorber with that gap, a film's efficiency would be 29.4%."]}, "run_times": {"this_property": ["HSE06 single point with band energies (22 atoms, 18 k-points, bands at 7 k-points, spin-polarised): 60 s on 32 vCPUs (Intel Xeon).", "r²SCAN+rVV10 single point with independent-particle optics (22 atoms, 72 k-points, 225 bands, k·p interpolation between the k-points, spin-polarised): 4.1 min on 16 vCPUs (Intel Xeon).", "r²SCAN+rVV10 single point with independent-particle optics (22 atoms, 72 k-points, 1 k-point for the optics, 54 empty bands, spin-polarised): 85 s on 16 vCPUs (Intel Xeon).", "Together these used 2.0 vCPU-hours."]}}